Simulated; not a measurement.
{"formula": "C18H6S3", "space_group": "P2_1", "property": "band gap", "method": {"name": "HSE06, without phonons or spin–orbit coupling, but for the values that name the coupling", "program": "dft", "known_error": ""}, "values": {"band_gap_eV": 3.25, "gap_type": "direct", "valence_top_at": "Γ", "conduction_bottom_at": "Γ", "least_direct_gap_eV": 3.25, "band_gap_with_spin_orbit_eV": 3.25}, "structure": {"cell": {"a": 9.659, "b": 7.177, "c": 9.811, "beta": 119.04}, "sites": [["C", "2a", 0.0104, 0, 0.2918], ["C", "2a", 0.0125, 0.6269, 0.0957], ["C", "2a", 0.0314, 0.5274, 0.2255], ["C", "2a", 0.0671, 0.9567, 0.5951], ["C", "2a", 0.0871, 0.456, 0.5286], ["C", "2a", 0.0951, 0.9944, 0.7475], ["C", "2a", 0.1194, 0.4872, 0.6811], ["C", "2a", 0.1416, 0.1839, 0.0125], ["C", "2a", 0.1663, -0.0002, 0.4167], ["C", "2a", 0.1879, 0.5239, 0.3506], ["C", "2a", 0.1961, 0.9879, 0.5717], ["C", "2a", 0.2151, 0.491, 0.5015], ["C", "2a", 0.2465, 0.0604, 0.8483], ["C", "2a", 0.2691, 0.1524, 0.9839], ["C", "2a", 0.2975, 0.6181, 0.3226], ["C", "2a", 0.3524, 0.5523, 0.6317], ["C", "2a", 0.4426, 0.6663, 0.4526], ["C", "2a", 0.4693, 0.6343, 0.605], ["H", "2a", 0.0067, 0.5209, 0.8246], ["H", "2a", 0.1627, 0.2666, 0.1133], ["H", "2a", 0.2616, 0.0199, 0.3901], ["H", "2a", 0.382, 0.2163, 0.0617], ["H", "2a", 0.4214, 0.1867, 0.2997], ["H", "2a", 0.4684, 0.2429, 0.5613], ["S", "2a", 0.2024, 0.6976, 0.1262], ["S", "2a", 0.322, 0.5478, 0.7964], ["S", "2a", 0.3624, 0.0509, 0.7528]], "relaxed_in": "r²SCAN+rVV10", "starting_structure": "a measured one from the Crystallography Open Database"}, "ground_state": {"method": "r²SCAN+rVV10", "program": "dft", "energy_above_hull_meV_per_atom": 205, "band_gap_eV": 2.66, "magnetic_order": "none"}, "notes_on_the_results": {"notes": ["Spin–orbit coupling doesn't change the gap in r²SCAN on this structure, and so is taken not to change HSE06's."]}, "run_times": {"this_property": ["HSE06 single point with band energies (54 atoms, 20 k-points, bands at 6 k-points): 39 s on 32 vCPUs (AMD EPYC).", "r²SCAN single point, 2 runs (54 atoms): 8 s (16 k-points) and 20 s (72 k-points) on 16 vCPUs (AMD EPYC).", "r²SCAN single point with band energies, 2 runs (54 atoms, 16 k-points): 15 s (bands at 5 k-points) and 27 s (bands at 68 k-points) on 16 vCPUs.", "r²SCAN+SOC single point with band energies (54 atoms, 16 k-points, with a search for the band edges over many further k-points): 2.3 min on 16 vCPUs (AMD EPYC).", "Together these used 77 vCPU-minutes.", "Of these, the runs added for a study of the band edges with spin–orbit coupling (methods run: r²SCAN, r²SCAN+SOC) used 56 vCPU-minutes.", "A calculation may also rest on runs that weren't added for it."]}}